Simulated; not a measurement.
{"formula": "HfCrAs", "space_group": "P-62m", "property": "magnetic ground state among collinear orders", "method": {"name": "r²SCAN", "program": "dft", "known_error": "On metals of V to Ni other than oxides and halides in our tests, it told rightly whether a magnet has a net moment or is an antiferromagnet in 82 of 96, made strong magnets' net moments 14% too large on average, and gave moments to 13 of 22 that have no magnetic order. Its competing phases and elements may have used any of our builds. Put on one zero, their energies agreed within 0.13 meV per atom in nine of ten, but about one magnetic run in fifty ended in another state."}, "notes": ["The moments are spins alone, and a site's is that within a sphere whose radius is about 0.4 of its atom's shortest bond.", "A label such as As1 counts that element's sites, in the structure's order.", "The values with spin–orbit coupling rest on a further run, with no atom moved and the spins started along c. All the others leave it out.", "The polarisation is averaged over about 0.1 eV.", "Moments that are too large can reverse the polarisation's sign, as they do in iron.", "r²SCAN puts the magnetic metals Cr, Fe and Co too low in energy beside many of their compounds, so one that has been made can seem unstable, most of all where that element is among its competing phases.", "In our tests r²SCAN made most magnetic metals' net moments too large, a few by over half. A weak moment can be several times too large, and even a large one may not be real.", "r²SCAN's large moments on Cr made several metals' volumes over 5% too large in our tests."], "caution": "Some of these results are doubtful; see the notes after them.", "values": {"magnetic_order": "ferromagnetic", "kind_of_order_is_decided_in_this_method": true, "net_moment_μB_per_formula_unit": 2.5, "magnetisation_T": 0.6, "site_moments_μB": {"Hf": -0.23, "Cr": 2.7, "As1": -0.07}, "spin_polarisation_at_fermi_level_percent": 63, "with_spin_orbit": {"sizes_of_spin_moments_μB": {"Hf": 0.22, "Cr": 2.7}, "net_spin_moment_μB_per_formula_unit": 2.51}, "without_it_on_the_same_k_points": {"sizes_of_spin_moments_μB": {"Hf": 0.22, "Cr": 2.71}, "net_spin_moment_μB_per_formula_unit": 2.51}, "list_of_orders": [{"order": "parallel spins", "energy_meV_per_magnetic_atom": 0}, {"order": "spins opposed in 2/3 of the Cr–Cr pairs at 2.89 Å, none at 3.73 Å and 1/3 at 4.47 Å", "energy_meV_per_magnetic_atom": 49}, {"order": "spins opposed in none of the Cr–Cr pairs at 2.89 Å, half at 3.73 Å and none at 4.47 Å", "energy_meV_per_magnetic_atom": 92}, {"order": "spins opposed in 2/3 of the Cr–Cr pairs at 2.89 Å, none at 3.73 Å and 2/3 at 4.47 Å", "energy_meV_per_magnetic_atom": 99}]}, "structure": {"cell": {"a": 6.74, "c": 3.732}, "sites": [["Hf", "3f", 0.4114, 0, 0], ["Cr", "3g", 0.7521, 0, 0.5], ["As", "1a", 0, 0, 0], ["As", "2d", "1/3", "2/3", 0.5]], "relaxed_in": "r²SCAN", "starting_structure": "a calculated one from the Alexandria database"}, "ground_state": {"method": "r²SCAN", "program": "dft", "energy_above_hull_meV_per_atom": 130}, "notes_on_the_results": {"notes": ["By their coarse meshes of k-points, the list's energies can be several meV off.", "This is the lowest state found from 16 collinear starts. The list's distances and energies, per Cr, are from rougher runs with fewer k-points, on the structure relaxed from parallel spins. With the two compared states relaxed and with the full k-points, the best other state lies 44 meV per Cr higher. The list leaves out further states, from +103 up."]}}